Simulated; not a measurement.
{"step": "CH3CC* → CH2CC* + H*", "face": "Cu(111)", "about": "Part of a network of reactions for the thermal atomic layer deposition of Cu on itself. The slab was cut from the crystal at rev-vdW-DF2's lattice (a = 3.608 Å), and is 6.2 Å thick, with its lowest 50% of atoms held. In rev-vdW-DF2's tests of this slab with Cl, CO and an adatom, a finer k-mesh than the energies' moved an energy of adsorption by up to 0.02 eV (1.4%), a wider cell (where the site was the same) by 0.03 eV (2.2%), and more held layers by 0.04 eV (3.0%), where the percentages are of those energies' mean size.", "method": "Plane-wave PAW DFT in our DFT code. rev-vdW-DF2 made the structures and vibrations, from starts that learned potentials proposed, and r²SCAN+rVV10, optB88-vdW and RPBE are single points on those structures. optB88-vdW is close kin to rev-vdW-DF2, so their agreement shows little, and RPBE has no dispersion, so it binds large fragments too weakly. A star marks what is adsorbed. Each fragment is alone in its cell on a clean face, where a film that grows is crowded and rough. Energies are electronic, with no zero-point energy unless they say so. The slab is Cu64, with its lowest 32 atoms held, in a cell of 0.90 nm² by 25 Å, with a dipole correction. Its k-mesh is 2×2 shifted for structures and 4×4 shifted for energies, which are extrapolated from a Gaussian smearing of 0.2 eV. Each energy had a search for lower electronic states. rev-vdW-DF2's also tested for a magnet, and the other methods have spin only where it found one. Wavenumbers are with the slab held still, so by the reduced mass the stretch of a bond to one of its atoms is too low, by up to about half where that atom is much the lighter. Reactants and products are each at their lowest found, and apart, from runs that aren't among those timed here. Atoms count as bonded within 1.22 times the sum of their covalent radii plus 0.1 Å, and hollows of different stacking aren't told apart.", "search": "The learned potential PET-MAD began 18 scans and 40 guesses with the bonds half made, and refined the lowest, which it also tried at 24 other places. Another learned potential climbed from 32 copies of the lowest tops. DFT tried 2 of the lowest paths, and a lower one may exist. Moves between sites and conformers are taken to be faster than the step. One calculator jumped between all these structures, which is the likely cause of any warning on its trajectory's energy.", "known_errors": ["Against 15 barriers of small molecules on Ru, Rh, Ir and NiAl, derived from measurements (three are those of functionals that match molecular beams, one of them RPBE), the mean absolute error was 0.41 eV (46% of the mean size) in rev-vdW-DF2, 0.50 (55%) in r²SCAN+rVV10, 0.35 (39%) in optB88-vdW and 0.16 (18%) in RPBE. On average rev-vdW-DF2 put the 7 from the gas 0.56 eV (77%) too low, the 5 splittings on the surface 0.29 eV (31%) too low and the 3 recombinations 0.28 eV (22%) too high. In rev-vdW-DF2, 29 differences between them of over 0.2 eV (0.87 on average) were 58% off, and 86% had the right sign. So rev-vdW-DF2 missed our pass mark (0.2 eV and 25%, with differences under 50% off and 85% right in sign). RPBE met it. Trends between faces are barely tested. No measured case had a halogen, a precursor or a large ligand, or was on Mo or a silicide.", "A random 162 steps were searched again on PET-MAD alone, about three times as hard and from another seed. In rev-vdW-DF2 its top was over 0.1 eV lower (about 14% of a typical barrier) in 24, and that much higher in 11. Only 10 of the lower ones were converged saddles that lead to the products, and those were at most 0.5 eV lower.", "As a test of the program alone, VASP made r²SCAN+rVV10 single points on the same structures for 1099 steps of smaller fragments without spin. Its barriers differed from our DFT code's by a mean 0.004 eV (0.6% of their mean size), and by at most 0.03."], "outcome": "The top is a saddle that was converged on DFT's forces, with a negative curvature along its mode. DFT relaxations from its two sides gave the structures before and after it. Those could stop at 0.05 eV/Å, so either may be a shelf and no true minimum.", "top_above_the_reactants_eV": {"rev-vdW-DF2": 1.39, "r²SCAN+rVV10": 1.26, "optB88-vdW": 1.5, "RPBE": 1.7, "range": "0.44 eV, 30% of their mean size (0.24 eV without RPBE)"}, "reaction_energy_eV": {"rev-vdW-DF2": 0.68, "r²SCAN+rVV10": 0.45, "optB88-vdW": 0.76, "RPBE": 0.97, "range": "0.52 eV, 73% of their mean size (0.31 eV without RPBE)", "signs": "agree"}, "rates": {"about": "By transition-state theory, at kT/h over the highest in free energy of the top and the two sides, with no tunnelling, diffusion or count of equivalent paths. Where two fragments meet, a constant is per site, and is to be multiplied by both coverages. The adsorbate's atoms vibrate harmonically on a rigid slab, with imaginary modes and those under 50 cm⁻¹ raised to that, which understates the entropy of what is loosely bound.", "°C": [200, 300, 400], "forward": {"rev-vdW-DF2_zero_point_change_to_the_top_eV": -0.19, "rev-vdW-DF2_prefactor_over_the_top_at_300_°C_per_s": "6.6e+11", "log10_rate_constant_per_s": {"rev-vdW-DF2": [-1.0, 1.3, 2.9], "r²SCAN+rVV10": [0.4, 2.4, 3.9], "optB88-vdW": [-2.1, 0.3, 2.1], "RPBE": [-4.3, -1.4, 0.6], "range": [4.7, 3.8, 3.3], "range_without_RPBE": [2.5, 2.1, 1.8]}}, "backward": {"rev-vdW-DF2_zero_point_change_to_the_top_eV": -0.05, "rev-vdW-DF2_prefactor_over_the_top_at_300_°C_per_s": "2.1e+13", "log10_rate_constant_per_s": {"rev-vdW-DF2": [6.3, 7.6, 8.5], "r²SCAN+rVV10": [5.2, 6.7, 7.7], "optB88-vdW": [6.0, 7.3, 8.3], "RPBE": [6.0, 7.4, 8.3], "range": [1.1, 0.9, 0.8], "range_without_RPBE": [1.1, 0.9, 0.8]}}}, "in_rev-vdW-DF2": {"apart": {"CH3CC*": "C to 3 Cu; C to 1 Cu", "CH2CC*": "C to 3 Cu; C to 2 Cu; C to 1 Cu", "H*": "H to 3 Cu"}, "along_the_path": {"before": {"eV_against_the_top_on_the_structures_mesh": -1.34, "parting_C3–H4_Å": 1.1, "bonded": "C to 3 Cu; C to 2 Cu"}, "top": {"eV_against_the_top_on_the_structures_mesh": 0.0, "parting_C3–H4_Å": 1.72, "bonded": "C to 3 Cu; C to 2 Cu; C to 1 Cu; H to 1 Cu"}, "after": {"eV_against_the_top_on_the_structures_mesh": -0.48, "parting_C3–H4_Å": 2.72, "bonded": "C to 3 Cu; C to 1 Cu (×2); H to 3 Cu"}}, "at_the_top": {"bonds_to_the_slab_Å": {"C1–Cu(s)": [1.92, 2.09, 2.1], "C2–Cu(s)": [2.28, 2.29], "C3–Cu(s)": [2.28], "H4–Cu(s)": [1.63]}, "own_bonds_Å": {"C1–C2": 1.28, "C2–C3": 1.42, "C3–H5": 1.1, "C3–H6": 1.09}, "bader_charge_e": -0.7, "bader_charges_e": {"C1": -0.3, "C2": -0.41, "C3": -0.05, "H4": -0.09, "H5": 0.07, "H6": 0.07}, "work_function_eV": {"clean": 5.02, "with_it": 4.55}, "d_band_centre_of_the_bonded_atoms_when_clean_eV": -2.44, "largest_move_of_a_slab_atom_Å": 0.16, "wavenumbers_cm-1": "1042i 105 179 220 236 287 307 367 436 685 938 984 1022 1385 1414 1791 2999 3074", "structure_Å": "C1 0.00 0.00 1.37; C2 1.08 -0.56 1.77; C3 2.31 -1.05 2.29; H4 3.64 -0.96 1.21; H5 2.88 -0.32 2.88; H6 2.31 -2.06 2.72; Cu(s) -1.29 0.72 0.14; Cu(s) 0.01 -1.60 0.02; Cu(s) 1.34 0.82 -0.02; Cu(s) 2.61 -1.55 0.09"}}, "run_times": ["a search for a fragment's poses with the learned potential PET-MAD (70 atoms): 587 s on 16 vCPUs (Intel Xeon).", "a search for a step's saddles with the learned potential PET-MAD (70 atoms): 395 s on 16 vCPUs (AMD EPYC).", "rev-vdW-DF2 search for a saddle and its ends in our DFT code, with the learned potential PET-MAD choosing the steps (70 atoms): 1,713 s on 16 vCPUs (AMD EPYC).", "rev-vdW-DF2 relaxation of a slab in our DFT code (64 atoms): 33 s on 16 vCPUs (AMD EPYC).", "rev-vdW-DF2 single point on a slab in our DFT code, with a search for lower electronic states, 3 runs (64 to 70 atoms): 22 to 346 s each on 16 vCPUs (AMD EPYC).", "r²SCAN+rVV10 single point on a slab in our DFT code, with a search for lower electronic states, 2 runs (64 to 70 atoms): 210 to 254 s each on 16 vCPUs (AMD EPYC).", "optB88-vdW single point on a slab in our DFT code, with a search for lower electronic states, 2 runs (64 to 70 atoms): 73 to 85 s each on 16 vCPUs (AMD EPYC, Intel Xeon).", "RPBE single point on a slab in our DFT code, with a search for lower electronic states, 2 runs (64 to 70 atoms): 50 to 159 s each on 16 vCPUs (AMD EPYC, Intel Xeon).", "searches for saddles and their ends with a learned potential, and not DFT (70 atoms): 14 s on one shared H100.", "rev-vdW-DF2 force constants of an adsorbate by finite differences in our DFT code (70 atoms): 479 s on 16 vCPUs (AMD EPYC)."]}